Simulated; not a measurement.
{"formula": "YPtZn", "space_group": "P-62m", "property": "optical response and colour of a metal", "method": {"name": "r²SCAN", "program": "dft", "known_error": "In our tests on 21 metals, its reflectance near 633 nm missed the measured one by 4 percentage points in the median, but by 19 to 28 in copper, TiN and AuAl₂, and in an earlier test by 38 in VN."}, "notes": ["The spectrum is that of independent particles, without local fields or spin–orbit coupling. The free electrons' damping isn't calculated, but taken as 0.1 eV. The transitions between bands are smeared by 0.1 eV, and their lifetimes, which would smooth peaks and dips, are left out.", "A reflectance is a flat surface's at normal incidence, and the colour is that of its mirror reflection in daylight. They and ε are means over polarisations. The film is free-standing and has that mean ε, and the sunlight is AM1.5G. The sphere is far smaller than the wavelength, and a value for a range is a mean over photon energy.", "The lowest plasmon is taken as the first energy at which ε₁ rises through zero with an ε₂ under 2, or under 5 if that zero is sharp. The strongest peak of energy loss can lie far higher. Over 8 eV ε₁ often grazes zero, so the plasmon can be many eV wide, and another zero could have counted. Its energy hasn't been tested against measurement."], "caution": "The crystal's structure or ground state is in some doubt; see the notes after the results.", "structure": {"cell": {"a": 7.215, "c": 3.892}, "sites": [["Y", "3f", 0.4055, 0, 0], ["Pt", "1a", 0, 0, 0], ["Pt", "2d", "1/3", "2/3", 0.5], ["Zn", "3g", 0.7526, 0, 0.5]], "relaxed_in": "r²SCAN", "starting_structure": "a calculated one from the Open Quantum Materials Database"}, "values": {"unscreened_plasma_energy_of_free_electrons_eV": 3.87, "least_unscreened_plasma_energy_over_polarisations_eV": 3.25, "polarisation_of_plasmon_and_onset": "along c", "lowest_plasmon_eV": 13.11, "interband_onset_eV": null, "reflectance_percent": {"450 nm": 46, "550 nm": 49, "633 nm": 56, "650 nm": 57}, "permittivity_at_633_nm": {"ε1": -5.3, "ε2": 14}, "interband_ε2": {"0.5 eV": 92, "0.75 eV": 67, "1 eV": 35, "1.25 eV": 22, "1.5 eV": 20, "2 eV": 14, "3 eV": 10, "5 eV": 5.9}, "plasmonic_quality_−ε1/ε2_at_633_nm": 0.37, "colour_CIELAB": {"L*": 76, "a*": 3, "b*": 5, "C*": 6}, "sunlight_absorbed_by_an_opaque_piece_percent": 39, "daylight_through_a_10_nm_film_percent": 34, "width_of_hyperbolic_range_eV": 0.0, "absorption_of_a_small_sphere_in_water_um2_per_um3": {"400 to 700 nm": 21, "700 to 1350 nm": 5.7}, "mean_interband_ε2_from_800_to_2500_nm": 44}, "ground_state": {"method": "r²SCAN", "program": "dft", "energy_above_hull_meV_per_atom": 14, "magnetic_order": "none"}, "notes_on_the_results": {"notes": ["The free electrons' plasma energy is 3.87 eV (3.2 across c and 4.9 along c). The plasmon is given for light polarised along c, where the crystal conducts best. That polarisation's ε₁ first rises through zero at 2.20 eV, but with an ε₂ of 11 that is too damped to count as a plasmon. The lowest zero that is sharp, or has little loss, is the plasmon at 13.11 eV.", "For light polarised along c, the ε₂ of the transitions between bands is already over 1 at 0.3 eV, the lowest energy that is looked at, so no onset is given. A clear window, in which it stays under 1 just above the plasmon, is looked for only where the plasmon lies under 5 eV.", "At 633 nm, depending on the polarisation, it reflects 59% across c and 50% along c, a contrast of 9 points.", "The absorption of a small sphere of it in water has no strong, clear peak between 0.5 and 5 eV, but rises to 82 μm² per μm³ by 5 eV. The sphere's plasmon needs ε₁ near −3.5 and a small ε₂.", "From 2.79 eV to 3.15 eV, ε₁ is negative for one polarisation and positive for another, and that is the widest of several such stretches. But to count as hyperbolic it has to be larger in size than ε₂ in both, and no such range is 0.05 eV wide. Within that stretch it comes nearest at 2.96 eV, where ε is −0.95 + 10i across c and 0.93 + 10i along c.", "The remaining notes are on the crystal's structure and ground state.", "The crystal lies 14 meV per atom above another structure of this formula, one built by analogy with a form of ErPtZn, in space group Pnma."]}, "run_times": {"this_property": ["r²SCAN single point with independent-particle optics (9 atoms, 396 k-points, 146 bands, k·p interpolation between the k-points): 1.8 min on 4 vCPUs (AMD EPYC)."]}}